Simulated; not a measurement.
{"material": "amorphous Zr₀.₈Hf₀.₂O₂ on SiGe", "family": "amorphous insulators on silicon, germanium and other cubic channels", "design": {"channel": "SiGe", "host": "Zr", "guest": "Hf", "share": 0.2, "nitrogen": 0}, "what": "one periodic stack of amorphous Zr₀.₈Hf₀.₂O₂ and SiGe(001), with two interfaces", "formula": "Hf8Zr32Ge44O96Si44", "method": "A stack is periodic, with two abrupt interfaces on SiGe(001), and has no native oxide, interlayer, hydrogen or fixed charge. The insulator has just enough extra anions to take the electrons of the faces' cut bonds. The channel is an unstrained, ordered cell of eight atoms, and not a random alloy. The insulator was melted and quenched between the faces by the learned potential PET-MAD, with every mass set to 25 u, under restraints that keep the channel whole, its back bonds free of anions, the anions apart and the film unpolarised. Then r²SCAN relaxed it for up to about eight steps at one k-point, with the channel's inner planes held, and lined up the two sides by the potentials at their atoms. The insulator's edges are medians over 6 cells of the glass alone, which PET-MAD quenched and r²SCAN relaxed. They are from PBE0 with 1/ε∞ of exact exchange, in one snapshot of PET-MAD's zero-point and 300 K vibrations. The channel's edges are HSE06's at r²SCAN's lattice, with the valence edge raised as spin–orbit coupling raises r²SCAN's. The code is our DFT code, but for the channel's lattice and spin–orbit shift and the glass's ε∞, which are VASP's.", "check_against_measurements": {"summary": "This method failed its check, against internal photoemission from one group on 12 channels and photoemission from seven groups on silicon. Between channels, a change in the insulator's conduction edge over the channel's valence edge was 0.68 eV off (root mean square), where 0.5 was allowed and predicting no change gives 0.70. A change of insulator was 0.69 eV off for electrons, against 0.64, and 0.87 for holes, against 0.92. Without silica, both were about twice as far off as predicting no change. Against internal photoemission, the conduction edges of insulators other than silica lay 0.5 eV too low on silicon, on average, and 0.5 eV too high on germanium. Barriers for holes were 0.7 eV too high on average, and Al₂O₃'s and HfO₂'s on silicon 0.9 to 2.3 eV too high. Nine of the alloy channels weren't compared, SiGe among them. The channel's gap, which the barrier for electrons subtracts, is unchecked, as are the density, the permittivity and the bonds.", "properties": {}}, "caveats": ["The potential feels no long-range field, and it sets where the ions near the interface end up, and so the interface's dipole. Melting eight pairs again in r²SCAN moved their mean barriers by up to 0.7 eV, and the standard errors leave that out.", "A stack has a gap if r²SCAN gives it over 0.3 eV at its one k-point. The others are averaged in, and the mean is unsound if they are the majority.", "By our own rule, a cell is partly crystallised if its cations' strongest Bragg peak is over half a perfect crystal's. Glassy ones have 0.15 to 0.4 of it, and some lie between.", "The hybrid's gaps of these glasses can miss those of real films by about 2 eV either way. Silica's is 9.9 eV against a measured 8.9 (Afanas'ev and Stesmans, 2000)."], "this_stack": {"electron_barrier_ev": 1.133, "hole_barrier_ev": 3.51, "r2scan_gap_at_one_k_point_ev": 0.913}, "mean_of_all_stacks": {"electron_barrier_ev": 1.478, "hole_barrier_ev": 3.165, "percent_with_a_gap": 90.0}, "partly_crystallised": false, "strongest_bragg_peak_of_the_cations": 0.268, "mean_atom_of_the_channel_faces": {"bonds_to_insulator_anions": 2.188, "bonds_to_insulator_cations": 0.0, "bonds_along_the_face": 0.0, "share_with_under_four_bonds": 0.0}, "largest_force_left_ev_angstrom": 0.44, "quench_ps": 14.1, "structure_from_learned_potential": {"lattice_angstrom": [[11.106, 0.0, 0.0], [0.0, 11.106, 0.0], [0.0, 0.0, 30.216]], "sites_fractional": [["Si", 0.04, 0.9882, 0.4883], ["Ge", 0.2721, 0.2912, 0.4532], ["Si", 0.0127, 0.5178, 0.4585], ["Ge", 0.2208, 0.7251, 0.4559], ["Si", 0.5087, 0.0251, 0.4594], ["Ge", 0.7277, 0.2305, 0.4514], ["Si", 0.5033, 0.5157, 0.4675], ["Ge", 0.7281, 0.7385, 0.4606], ["Si", 0.113, 0.3815, 0.4109], ["Ge", 0.3778, 0.1317, 0.412], ["Si", 0.1081, 0.8853, 0.4193], ["Ge", 0.3822, 0.6259, 0.4149], ["Si", 0.6127, 0.3866, 0.4154], ["Ge", 0.8907, 0.1024, 0.4192], ["Si", 0.6178, 0.8844, 0.415], ["Ge", 0.878, 0.6306, 0.4143], ["Si", 0.9967, 0.243, 0.3692], ["Ge", 0.2424, 0.9997, 0.3705], ["Si", 0.0018, 0.7564, 0.369], ["Ge", 0.2494, 0.5031, 0.3677], ["Si", 0.5046, 0.255, 0.3672], ["Ge", 0.7498, 0.003, 0.3685], ["Si", 0.5027, 0.7527, 0.3689], ["Ge", 0.7469, 0.5023, 0.3691], ["Si", 0.1223, 0.125, 0.3216], ["Ge", 0.3778, 0.375, 0.3216], ["Si", 0.1223, 0.625, 0.3216], ["Ge", 0.3778, 0.875, 0.3216], ["Si", 0.6223, 0.125, 0.3216], ["Ge", 0.8778, 0.375, 0.3216], ["Si", 0.6223, 0.625, 0.3216], ["Ge", 0.8778, 0.875, 0.3216], ["Si", 0.0027, 0.0, 0.2757], ["Ge", 0.2472, 0.25, 0.2757], ["Si", 0.0027, 0.5, 0.2757], ["Ge", 0.2472, 0.75, 0.2757], ["Si", 0.5027, 0.0, 0.2757], ["Ge", 0.7472, 0.25, 0.2757], ["Si", 0.5027, 0.5, 0.2757], ["Ge", 0.7472, 0.75, 0.2757], ["Si", 0.1223, 0.375, 0.2297], ["Ge", 0.3778, 0.125, 0.2297], ["Si", 0.1223, 0.875, 0.2297], ["Ge", 0.3778, 0.625, 0.2297], ["Si", 0.6223, 0.375, 0.2297], ["Ge", 0.8778, 0.125, 0.2297], ["Si", 0.6223, 0.875, 0.2297], ["Ge", 0.8778, 0.625, 0.2297], ["Si", 0.0027, 0.25, 0.1838], ["Ge", 0.2472, 0.0, 0.1838], ["Si", 0.0027, 0.75, 0.1838], ["Ge", 0.2472, 0.5, 0.1838], ["Si", 0.5027, 0.25, 0.1838], ["Ge", 0.7472, 0.0, 0.1838], ["Si", 0.5027, 0.75, 0.1838], ["Ge", 0.7472, 0.5, 0.1838], ["Si", 0.1223, 0.125, 0.1378], ["Ge", 0.3778, 0.375, 0.1378], ["Si", 0.1223, 0.625, 0.1378], ["Ge", 0.3778, 0.875, 0.1378], ["Si", 0.6223, 0.125, 0.1378], ["Ge", 0.8778, 0.375, 0.1378], ["Si", 0.6223, 0.625, 0.1378], ["Ge", 0.8778, 0.875, 0.1378], ["Si", 0.011, 0.9941, 0.0909], ["Ge", 0.2497, 0.2433, 0.0877], ["Si", 0.0022, 0.4964, 0.0908], ["Ge", 0.2527, 0.7441, 0.0923], ["Si", 0.5013, 0.0006, 0.0904], ["Ge", 0.7469, 0.2506, 0.0941], ["Si", 0.5014, 0.5031, 0.0916], ["Ge", 0.7463, 0.7487, 0.0889], ["Si", 0.1211, 0.3711, 0.0434], ["Ge", 0.3875, 0.1216, 0.0374], ["Si", 0.1307, 0.8625, 0.0436], ["Ge", 0.3957, 0.6396, 0.0442], ["Si", 0.6164, 0.3697, 0.0483], ["Ge", 0.8797, 0.1236, 0.0516], ["Si", 0.6124, 0.8707, 0.0437], ["Ge", 0.8757, 0.6166, 0.0428], ["Si", 0.9753, 0.2561, 0.0024], ["Ge", 0.294, 0.9472, 0.9936], ["Si", 0.0249, 0.7181, 0.0], ["Ge", 0.2437, 0.5203, 0.0041], ["Si", 0.5308, 0.2422, 0.9941], ["Ge", 0.7302, 0.0267, 0.0059], ["Si", 0.5295, 0.7514, 0.9808], ["Ge", 0.7514, 0.4662, 0.996], ["O", 0.4952, 0.3234, 0.9519], ["Zr", 0.8568, 0.3411, 0.7164], ["O", 0.5567, 0.1216, 0.7382], ["O", 0.4635, 0.7923, 0.5747], ["O", 0.2509, 0.3019, 0.595], ["O", 0.8056, 0.9788, 0.6265], ["Hf", 0.3683, 0.6705, 0.6154], ["Zr", 0.4106, 0.9076, 0.8932], ["O", 0.2737, 0.764, 0.5087], ["O", 0.2698, 0.0632, 0.5815], ["O", 0.9557, 0.7342, 0.6931], ["O", 0.0308, 0.0431, 0.6872], ["O", 0.1629, 0.0564, 0.8474], ["O", 0.5307, 0.5691, 0.6076], ["Zr", 0.3684, 0.3501, 0.813], ["O", 0.9657, 0.5444, 0.8038], ["Zr", 0.646, 0.1574, 0.551], ["O", 0.9677, 0.1868, 0.8684], ["O", 0.8112, 0.9904, 0.9573], ["O", 0.4884, 0.0675, 0.9048], ["O", 0.2665, 0.6339, 0.6714], ["Hf", 0.8358, 0.0517, 0.853], ["Zr", 0.127, 0.1652, 0.5518], ["O", 0.4901, 0.3022, 0.5726], ["O", 0.697, 0.0838, 0.8104], ["O", 0.9953, 0.3009, 0.7615], ["O", 0.7902, 0.1591, 0.7052], ["O", 0.5178, 0.7746, 0.8776], ["O", 0.5529, 0.2161, 0.6511], ["O", 0.7437, 0.7631, 0.5211], ["O", 0.182, 0.4112, 0.6987], ["O", 0.9954, 0.1899, 0.9542], ["O", 0.1287, 0.6386, 0.7469], ["O", 0.1633, 0.0827, 0.762], ["Zr", 0.6801, 0.4409, 0.8186], ["O", 0.7153, 0.3462, 0.7612], ["Hf", 0.2605, 0.7514, 0.7302], ["O", 0.9311, 0.5046, 0.7221], ["O", 0.4194, 0.6416, 0.7376], ["O", 0.0125, 0.432, 0.9063], ["Zr", 0.3508, 0.4034, 0.5457], ["O", 0.7421, 0.2683, 0.5927], ["Zr", 0.1899, 0.0076, 0.646], ["O", 0.9529, 0.7992, 0.7912], ["O", 0.4176, 0.8459, 0.9641], ["O", 0.0069, 0.1287, 0.5024], ["O", 0.9438, 0.7902, 0.6105], ["O", 0.5492, 0.3185, 0.8392], ["Zr", 0.5787, 0.2842, 0.7137], ["O", 0.6006, 0.1332, 0.4789], ["O", 0.4691, 0.9723, 0.8295], ["O", 0.7078, 0.3923, 0.6757], ["O", 0.2718, 0.8622, 0.852], ["O", 0.6318, 0.913, 0.6888], ["Zr", 0.94, 0.5664, 0.8678], ["O", 0.4702, 0.7638, 0.663], ["O", 0.2753, 0.4718, 0.7751], ["Zr", 0.7007, 0.02, 0.7463], ["Zr", 0.5075, 0.4807, 0.9172], ["Zr", 0.024, 0.9447, 0.7447], ["O", 0.6212, 0.6234, 0.4784], ["O", 0.0828, 0.6765, 0.8697], ["Hf", 0.9041, 0.1142, 0.651], ["O", 0.8478, 0.924, 0.72], ["O", 0.0441, 0.077, 0.6052], ["Zr", 0.8572, 0.3773, 0.5499], ["Zr", 0.8514, 0.3022, 0.9119], ["O", 0.8071, 0.6837, 0.8799], ["Zr", 0.3943, 0.1737, 0.6211], ["Zr", 0.0957, 0.4655, 0.7632], ["Zr", 0.0828, 0.7087, 0.6424], ["O", 0.2251, 0.8033, 0.6048], ["O", 0.7386, 0.901, 0.868], ["Hf", 0.3493, 0.4843, 0.7121], ["O", 0.1614, 0.8562, 0.6892], ["Zr", 0.54, 0.909, 0.6282], ["O", 0.1678, 0.8593, 0.7788], ["Zr", 0.8066, 0.8152, 0.6649], ["Zr", 0.0751, 0.1843, 0.8065], ["Zr", 0.6589, 0.7434, 0.8405], ["Zr", 0.8112, 0.8325, 0.9273], ["Zr", 0.8806, 0.661, 0.7529], ["O", 0.168, 0.3379, 0.8285], ["O", 0.4931, 0.523, 0.5238], ["O", 0.0131, 0.3118, 0.5744], ["O", 0.9567, 0.8926, 0.5145], ["O", 0.5897, 0.5535, 0.861], ["O", 0.1732, 0.9925, 0.513], ["O", 0.8182, 0.4104, 0.858], ["O", 0.6609, 0.7812, 0.9577], ["O", 0.2471, 0.1677, 0.6629], ["O", 0.9382, 0.0503, 0.7941], ["O", 0.3894, 0.8759, 0.7492], ["Hf", 0.8343, 0.8786, 0.5629], ["O", 0.291, 0.5406, 0.5793], ["O", 0.7545, 0.0269, 0.543], ["O", 0.7529, 0.2817, 0.5078], ["O", 0.3612, 0.4412, 0.8718], ["O", 0.2127, 0.2289, 0.9146], ["O", 0.7331, 0.5059, 0.5715], ["O", 0.8686, 0.3487, 0.9834], ["O", 0.9578, 0.7632, 0.956], ["O", 0.4385, 0.9666, 0.5003], ["O", 0.6413, 0.1499, 0.9844], ["O", 0.7087, 0.4444, 0.9383], ["Zr", 0.5537, 0.767, 0.7258], ["O", 0.6932, 0.7825, 0.6043], ["O", 0.1218, 0.6048, 0.474], ["Zr", 0.1069, 0.0861, 0.91], ["O", 0.2341, 0.9745, 0.9386], ["Zr", 0.1139, 0.3721, 0.6364], ["O", 0.4593, 0.4108, 0.6681], ["O", 0.058, 0.5378, 0.6262], ["O", 0.1287, 0.6241, 0.9856], ["O", 0.9757, 0.939, 0.8841], ["O", 0.3865, 0.9905, 0.6476], ["Zr", 0.0867, 0.834, 0.8427], ["Hf", 0.5454, 0.1313, 0.8484], ["Hf", 0.6208, 0.6439, 0.555], ["O", 0.962, 0.2906, 0.6613], ["O", 0.5061, 0.6164, 0.9592], ["O", 0.4646, 0.3772, 0.7537], ["O", 0.2375, 0.2729, 0.5114], ["O", 0.9381, 0.4625, 0.4997], ["O", 0.723, 0.6952, 0.7082], ["O", 0.6419, 0.8442, 0.7789], ["O", 0.3809, 0.4047, 0.4739], ["Zr", 0.3178, 0.9014, 0.5442], ["O", 0.524, 0.0551, 0.5841], ["O", 0.7382, 0.1778, 0.888], ["Zr", 0.3103, 0.9863, 0.7971], ["Zr", 0.1962, 0.3945, 0.9001], ["Zr", 0.6074, 0.3982, 0.6207], ["O", 0.7277, 0.6104, 0.7933], ["O", 0.375, 0.1708, 0.8143], ["O", 0.288, 0.472, 0.9503]]}, "structure_after_r2scan": {"lattice_angstrom": [[11.106, 0.0, 0.0], [0.0, 11.106, 0.0], [0.0, 0.0, 30.216]], "sites_fractional": [["Si", 0.0537, 0.9762, 0.4878], ["Ge", 0.2788, 0.2915, 0.4519], ["Si", 0.0201, 0.5193, 0.4574], ["Ge", 0.2297, 0.7219, 0.4547], ["Si", 0.5175, 0.0248, 0.4597], ["Ge", 0.7382, 0.2295, 0.4496], ["Si", 0.5071, 0.5143, 0.4663], ["Ge", 0.7325, 0.7386, 0.4596], ["Si", 0.116, 0.3776, 0.411], ["Ge", 0.3828, 0.1307, 0.4127], ["Si", 0.1168, 0.881, 0.4198], ["Ge", 0.387, 0.6241, 0.4137], ["Si", 0.6196, 0.3843, 0.4163], ["Ge", 0.8941, 0.0992, 0.4182], ["Si", 0.6219, 0.883, 0.4147], ["Ge", 0.8815, 0.6311, 0.4143], ["Si", 0.9958, 0.2426, 0.3684], ["Ge", 0.2452, 0.0002, 0.3701], ["Si", 0.0035, 0.7579, 0.3688], ["Ge", 0.2503, 0.5016, 0.3673], ["Si", 0.5067, 0.2562, 0.3671], ["Ge", 0.75, 0.0041, 0.3675], ["Si", 0.5041, 0.7533, 0.3681], ["Ge", 0.7484, 0.5026, 0.3687], ["Si", 0.1223, 0.125, 0.3216], ["Ge", 0.3778, 0.375, 0.3216], ["Si", 0.1223, 0.625, 0.3216], ["Ge", 0.3778, 0.875, 0.3216], ["Si", 0.6223, 0.125, 0.3216], ["Ge", 0.8778, 0.375, 0.3216], ["Si", 0.6223, 0.625, 0.3216], ["Ge", 0.8778, 0.875, 0.3216], ["Si", 0.0027, 0.0, 0.2757], ["Ge", 0.2472, 0.25, 0.2757], ["Si", 0.0027, 0.5, 0.2757], ["Ge", 0.2472, 0.75, 0.2757], ["Si", 0.5027, 0.0, 0.2757], ["Ge", 0.7472, 0.25, 0.2757], ["Si", 0.5027, 0.5, 0.2757], ["Ge", 0.7472, 0.75, 0.2757], ["Si", 0.1223, 0.375, 0.2297], ["Ge", 0.3778, 0.125, 0.2297], ["Si", 0.1223, 0.875, 0.2297], ["Ge", 0.3778, 0.625, 0.2297], ["Si", 0.6223, 0.375, 0.2297], ["Ge", 0.8778, 0.125, 0.2297], ["Si", 0.6223, 0.875, 0.2297], ["Ge", 0.8778, 0.625, 0.2297], ["Si", 0.0027, 0.25, 0.1838], ["Ge", 0.2472, 0.0, 0.1838], ["Si", 0.0027, 0.75, 0.1838], ["Ge", 0.2472, 0.5, 0.1838], ["Si", 0.5027, 0.25, 0.1838], ["Ge", 0.7472, 0.0, 0.1838], ["Si", 0.5027, 0.75, 0.1838], ["Ge", 0.7472, 0.5, 0.1838], ["Si", 0.1223, 0.125, 0.1378], ["Ge", 0.3778, 0.375, 0.1378], ["Si", 0.1223, 0.625, 0.1378], ["Ge", 0.3778, 0.875, 0.1378], ["Si", 0.6223, 0.125, 0.1378], ["Ge", 0.8778, 0.375, 0.1378], ["Si", 0.6223, 0.625, 0.1378], ["Ge", 0.8778, 0.875, 0.1378], ["Si", 0.0103, 0.9954, 0.0915], ["Ge", 0.2479, 0.2432, 0.088], ["Si", 0.0002, 0.495, 0.0903], ["Ge", 0.2543, 0.7437, 0.0921], ["Si", 0.5019, 0.0013, 0.0918], ["Ge", 0.7498, 0.2486, 0.094], ["Si", 0.5026, 0.501, 0.092], ["Ge", 0.7453, 0.7492, 0.0894], ["Si", 0.116, 0.3664, 0.0424], ["Ge", 0.3863, 0.1204, 0.039], ["Si", 0.1293, 0.8634, 0.0447], ["Ge", 0.3907, 0.6284, 0.0436], ["Si", 0.6181, 0.368, 0.0488], ["Ge", 0.8787, 0.1192, 0.05], ["Si", 0.6091, 0.8709, 0.0456], ["Ge", 0.8729, 0.6157, 0.042], ["Si", 0.9734, 0.2491, 0.0002], ["Ge", 0.2943, 0.9469, 0.9967], ["Si", 0.024, 0.7213, 0.0016], ["Ge", 0.2347, 0.5162, 0.0039], ["Si", 0.5287, 0.2399, 0.9968], ["Ge", 0.724, 0.0235, 0.0066], ["Si", 0.5167, 0.7377, 0.988], ["Ge", 0.7539, 0.4575, 0.9956], ["O", 0.487, 0.3212, 0.9553], ["Zr", 0.8822, 0.3443, 0.7114], ["O", 0.5783, 0.1446, 0.7349], ["O", 0.4792, 0.7854, 0.5736], ["O", 0.2693, 0.2903, 0.5944], ["O", 0.8195, 0.9771, 0.6281], ["Hf", 0.3828, 0.667, 0.6147], ["Zr", 0.4174, 0.9028, 0.8979], ["O", 0.2931, 0.7578, 0.5067], ["O", 0.2868, 0.0572, 0.5805], ["O", 0.9789, 0.7378, 0.6965], ["O", 0.0416, 0.0371, 0.6848], ["O", 0.1936, 0.0762, 0.8466], ["O", 0.5395, 0.5626, 0.6054], ["Zr", 0.3902, 0.3381, 0.8159], ["O", 0.9939, 0.5383, 0.8014], ["Zr", 0.6619, 0.1556, 0.5492], ["O", 0.976, 0.1742, 0.8659], ["O", 0.7944, 0.9788, 0.9567], ["O", 0.5014, 0.0588, 0.9081], ["O", 0.2765, 0.6416, 0.67], ["Hf", 0.8515, 0.0287, 0.8501], ["Zr", 0.1433, 0.1562, 0.5491], ["O", 0.506, 0.2983, 0.5701], ["O", 0.7091, 0.0609, 0.807], ["O", 0.0162, 0.2906, 0.7561], ["O", 0.8164, 0.1612, 0.7015], ["O", 0.5328, 0.7742, 0.8872], ["O", 0.5542, 0.241, 0.6523], ["O", 0.7509, 0.7632, 0.5205], ["O", 0.1909, 0.4169, 0.6896], ["O", 0.9997, 0.1771, 0.9531], ["O", 0.1952, 0.6109, 0.7503], ["O", 0.1746, 0.0704, 0.7611], ["Zr", 0.6727, 0.4293, 0.8155], ["O", 0.7474, 0.3458, 0.7588], ["Hf", 0.2826, 0.759, 0.7309], ["O", 0.9585, 0.5053, 0.7211], ["O", 0.4352, 0.645, 0.7392], ["O", 0.0053, 0.4196, 0.9027], ["Zr", 0.3632, 0.3964, 0.5456], ["O", 0.7553, 0.266, 0.5919], ["Zr", 0.2066, 0.0043, 0.6453], ["O", 0.9682, 0.7876, 0.7908], ["O", 0.4137, 0.8417, 0.9688], ["O", 0.0232, 0.1183, 0.5004], ["O", 0.9559, 0.7927, 0.6126], ["O", 0.5634, 0.304, 0.8501], ["Zr", 0.5966, 0.3131, 0.7164], ["O", 0.6135, 0.1311, 0.4782], ["O", 0.4769, 0.9612, 0.834], ["O", 0.7283, 0.3977, 0.6738], ["O", 0.2744, 0.8591, 0.8559], ["O", 0.645, 0.9144, 0.691], ["Zr", 0.9274, 0.5495, 0.8629], ["O", 0.4859, 0.7564, 0.6621], ["O", 0.2987, 0.4084, 0.7642], ["Zr", 0.7216, 0.0418, 0.74], ["Zr", 0.5122, 0.4734, 0.9186], ["Zr", 0.0404, 0.936, 0.7426], ["O", 0.6261, 0.6228, 0.4785], ["O", 0.0795, 0.6525, 0.8717], ["Hf", 0.9254, 0.116, 0.6459], ["O", 0.8594, 0.9219, 0.7217], ["O", 0.0611, 0.0717, 0.6028], ["Zr", 0.8702, 0.3767, 0.5484], ["Zr", 0.8621, 0.2834, 0.9078], ["O", 0.8078, 0.6668, 0.887], ["Zr", 0.4121, 0.1646, 0.6207], ["Zr", 0.1158, 0.4488, 0.7636], ["Zr", 0.0969, 0.7102, 0.6417], ["O", 0.2392, 0.7985, 0.603], ["O", 0.7568, 0.8838, 0.8703], ["Hf", 0.3474, 0.5001, 0.7108], ["O", 0.1789, 0.8578, 0.6895], ["Zr", 0.5598, 0.9004, 0.6281], ["O", 0.1839, 0.8477, 0.7795], ["Zr", 0.8256, 0.8151, 0.6671], ["Zr", 0.0851, 0.1762, 0.8047], ["Zr", 0.662, 0.7254, 0.8457], ["Zr", 0.7967, 0.8129, 0.9341], ["Zr", 0.8919, 0.6517, 0.7544], ["O", 0.1697, 0.3401, 0.826], ["O", 0.4956, 0.5241, 0.5228], ["O", 0.0298, 0.3084, 0.5701], ["O", 0.9698, 0.8839, 0.5157], ["O", 0.5884, 0.5486, 0.858], ["O", 0.1866, 0.9825, 0.5136], ["O", 0.8145, 0.391, 0.8567], ["O", 0.6586, 0.7552, 0.9693], ["O", 0.2705, 0.1564, 0.664], ["O", 0.9521, 0.0432, 0.7913], ["O", 0.4081, 0.8814, 0.75], ["Hf", 0.8457, 0.8745, 0.5634], ["O", 0.2973, 0.5229, 0.5861], ["O", 0.7744, 0.0268, 0.544], ["O", 0.7691, 0.2788, 0.5066], ["O", 0.3654, 0.4362, 0.8714], ["O", 0.2106, 0.2373, 0.9143], ["O", 0.7411, 0.5028, 0.5695], ["O", 0.8654, 0.3372, 0.9789], ["O", 0.9583, 0.7749, 0.9585], ["O", 0.4549, 0.9711, 0.5034], ["O", 0.639, 0.1494, 0.9851], ["O", 0.6989, 0.4485, 0.9393], ["Zr", 0.5685, 0.7673, 0.7282], ["O", 0.708, 0.7801, 0.6051], ["O", 0.1296, 0.6045, 0.4742], ["Zr", 0.1213, 0.0843, 0.9081], ["O", 0.2439, 0.9794, 0.9408], ["Zr", 0.1312, 0.3844, 0.6286], ["O", 0.4851, 0.4359, 0.6785], ["O", 0.0606, 0.5474, 0.6211], ["O", 0.1277, 0.6288, 0.9862], ["O", 0.0055, 0.9347, 0.8781], ["O", 0.4033, 0.9802, 0.6455], ["Zr", 0.0986, 0.8071, 0.8435], ["Hf", 0.5674, 0.1167, 0.8522], ["Hf", 0.6293, 0.6406, 0.5525], ["O", 0.9817, 0.2931, 0.656], ["O", 0.4932, 0.6109, 0.9581], ["O", 0.5236, 0.4002, 0.7716], ["O", 0.2517, 0.2675, 0.5106], ["O", 0.9462, 0.4669, 0.4995], ["O", 0.7414, 0.6935, 0.7108], ["O", 0.6401, 0.8038, 0.7861], ["O", 0.3859, 0.4055, 0.4736], ["Zr", 0.3307, 0.8939, 0.5437], ["O", 0.5519, 0.0557, 0.5885], ["O", 0.7489, 0.1523, 0.8846], ["Zr", 0.3215, 0.9835, 0.8007], ["Zr", 0.194, 0.4015, 0.8978], ["Zr", 0.6215, 0.3977, 0.6199], ["O", 0.7654, 0.5926, 0.8021], ["O", 0.4028, 0.1619, 0.8125], ["O", 0.2762, 0.4727, 0.9495]]}, "definitions": "The barrier for holes is the channel's valence edge less the insulator's, and that for electrons is the insulator's conduction edge less the channel's. By our own rule, the glass's valence edge passes over one filled level for every 20 anions, which in oxides usually puts it 0.2 to 0.7 eV under the highest, and with nitrogen can put it further. Its conduction edge passes over up to as many empty levels that are spread over fewer than ten atoms.", "run_times": ["r²SCAN and HSE06 on the channel's crystal in our DFT code (8 atoms): 40 s on 16 vCPUs (AMD EPYC).", "melt, quench and vibrations of the glass with PET-MAD, 6 runs (105 atoms): 776 to 2,480 s each on 4 vCPUs (AMD EPYC, Intel Xeon).", "r²SCAN relaxation of the glass in our DFT code, 6 runs (105 atoms): 126 to 591 s each on 16 vCPUs (AMD EPYC, Intel Xeon).", "levels of the glass in our DFT code, once with HSE06 and twice with dielectric-dependent PBE0, 6 runs (105 atoms): 230 to 538 s each on 16 vCPUs (AMD EPYC, Intel Xeon).", "melt and quench of the insulator on the channel with PET-MAD, 10 runs (224 atoms): 1,192 to 1,478 s each on 16 vCPUs (AMD EPYC).", "r²SCAN relaxation of the stack in our DFT code, 10 runs (224 atoms): 234 to 833 s each on 16 vCPUs (AMD EPYC, Intel Xeon)."]}